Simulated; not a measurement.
{"formula": "MgMoPt2", "space_group": "P4/mmm", "property": "plasma frequency and Fermi velocity", "method": {"name": "r²SCAN", "program": "The DFT code and BoltzTraP2 26.3.1", "known_error": "In our tests on 28 metals, its plasma frequencies missed the measured ones by 13% in the median and were mostly too high, most of all in the magnets Fe and FeSn, at 1.7 and 2.6 times the measured."}, "notes": ["BoltzTraP2 interpolated the bands from 767 irreducible k-points. The sums over the Fermi surface are at 300 K, without spin–orbit coupling. The plasma frequency is Drude's, unscreened. All electrons are taken to have one mean free path λ, which isn't calculated. Correlations that make electrons heavier are left out."], "structure": {"cell": {"a": 2.796, "c": 7.843}, "sites": [["Mg", "1a", 0, 0, 0], ["Mo", "1b", 0, 0, 0.5], ["Pt", "2h", 0.5, 0.5, 0.2542]], "relaxed_in": "r²SCAN", "starting_structure": "a calculated one from the Alexandria database"}, "values": {"plasma_frequency_eV": 5.85, "rms_fermi_velocity_1e5_m_per_s": 6.31, "resistivity_times_mean_free_path_1e-16_ohm_m2": 10.2, "lowest_plasma_frequency_eV": 4.93, "highest_plasma_frequency_eV": 6.27, "resistivity_times_mean_free_path_along_best_axis_1e-16_ohm_m2": 9.35, "resistivity_times_mean_free_path_along_worst_axis_1e-16_ohm_m2": 12.6}, "ground_state": {"method": "r²SCAN", "program": "dft", "energy_above_hull_meV_per_atom": 65, "magnetic_order": "none"}, "notes_on_the_results": {"notes": ["The plasma frequency is 6.27 eV in the ab plane and 4.93 along c, with a root mean square of 5.85. On their own k-mesh, these sums have 0.51 states per eV and atom at the Fermi level.", "The resistivity times λ is 9.35 × 10⁻¹⁶ Ω m² in the ab plane and 12.6 along c, with a harmonic mean of 10.2."]}, "run_times": {"this_property": ["r²SCAN single point with band energies, 5 runs (4 atoms, 726 k-points): from 7 s (bands at 126 k-points) to 12 s (bands at 315 k-points) on 4 vCPUs (AMD EPYC), summing to 42 s.", "BoltzTraP2, band interpolation and Boltzmann transport, 3 runs (4 atoms, 6 bands): from 12 s (126 irreducible k-points) to 16 s (767 irreducible k-points) on 4 vCPUs (AMD EPYC), summing to 41 s.", "Together these used 5.5 vCPU-minutes."]}}